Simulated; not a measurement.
{"formula": "CsCu2Br3", "space_group": "Cmcm", "property": "surface energy and band edges", "of": {"face": "(1 3 1)", "termination": "Cu, with Br at 0.15 Å beneath it as cut"}, "method": {"name": "r²SCAN+rVV10 on a slab, with HSE06 for the band edges that are marked so", "program": "dft", "known_error": "In our tests on ten faces, ionisation energies were on average 0.4 eV off in HSE06 and 0.8 in r²SCAN, and up to 1.1 and 1.7 too low (MgO), and seven faces' affinities 0.3 and 0.4 eV off on average, and up to 0.9 and 1.2; the surface energy is untested."}, "notes": ["The slab is bare and stoichiometric. A learned potential (PET-OMat) chose its cut and starting positions, from which r²SCAN+rVV10 relaxed it, with its middle held. A reconstruction may have been missed.", "The remaining notes are on the crystal's structure and ground state.", "r²SCAN binds monovalent Cu in halides too weakly against divalent Cu and the metal, by 0.3 to 0.5 eV for each Cu atom in our tests against measurement. So it makes the real CuCl, CuBr and CuI unstable, and halides with less Cu too stable.", "r²SCAN+rVV10 puts Cu's and Ag's filled d levels too high, so such a compound's gap is typically 1 to 2 eV too narrow, and can close."], "caution": "Some of these results are doubtful; see the notes after them.", "structure": {"cell": {"a": 9.556, "b": 12.222, "c": 5.733}, "sites": [["Cs", "4c", 0, 0.1679, 0.25], ["Cu", "8e", 0.365, 0, 0], ["Br", "4c", 0, 0.6316, 0.25], ["Br", "8g", 0.2201, 0.8839, 0.25]], "relaxed_in": "r²SCAN+rVV10", "starting_structure": "a measured one from the Crystallography Open Database", "slab": {"atoms": 72, "thickness_A": 18.8, "surface_cell": {"a": 9.65, "b": 11.14, "gamma": 96.8}}}, "values": {"surface_energy_J_per_m2": 0.22, "ionisation_energy_eV": 4.73, "electron_affinity_eV": 2.85, "ionisation_energy_hse06_eV": 5.65, "electron_affinity_hse06_eV": 2.56, "gap_at_face_eV": 1.88, "tensile_surface_stress_averaged_over_directions_N_per_m": 0.0, "outer_atoms_move_out_from_slab_middle_A": {"Cu": -0.29}}, "ground_state": {"method": "r²SCAN+rVV10", "program": "dft", "energy_above_hull_meV_per_atom": 1, "magnetic_order": "none"}, "notes_on_the_results": {"notes": ["Relaxing forms new Cu–Cu bonds of 2.60 Å in place of severed ones.", "It moves Cu atoms by up to 1.1 Å, so the values are of a face that has rearranged, and may no longer end as it was cut.", "Relaxed in a learned potential, the crystal itself gains a little by distorting, which may have lowered this surface energy by up to 0.02 J/m².", "The cut breaks 11.2 Cs–Br (3.61 to 4.06 Å) and 3.7 Cu–Br (2.45 to 2.51 Å) bonds per nm², besides 2.8 Cu–Cu (2.58 to 2.87 Å) contacts, for the two new faces together.", "The remaining notes are on the crystal's structure and ground state.", "Its volume ends 5% smaller than in the measured structure from which it began, which is beyond the usual error."]}, "run_times": {"this_property": ["The learned potential PET-OMat, first guess at the structure, which DFT may not use (12 atoms): 8 s on 4 vCPUs (AMD EPYC).", "The learned potential PET-OMat, screening and relaxations of candidate slabs, 3 runs (at most 128 atoms): from 70 s (1 face) to 10 min (12 faces) on 16 vCPUs (AMD EPYC), summing to 13 min.", "r²SCAN+rVV10 relaxation in a fixed cell, 9 runs (cell with vacuum): from 14 s (24 atoms, 6 k-points, 5 steps) to 1.8 min (72 atoms, 4 k-points, 7 steps) on 16 vCPUs (AMD EPYC), summing to 5.0 min.", "r²SCAN+rVV10 single point, 8 runs (cell with vacuum): from 10 s (24 atoms, 12 k-points) to 59 s (72 atoms, 6 k-points) on 16 vCPUs (AMD EPYC), summing to 3.4 min.", "r²SCAN+rVV10 single point, 8 runs: from 10 s (12 atoms, 48 k-points) to 37 s (24 atoms, 12 k-points, cell with vacuum) on 4 vCPUs (AMD EPYC), summing to 3.4 min.", "r²SCAN+rVV10 single point with band energies, 4 runs (cell with vacuum): from 33 s (36 atoms, 12 k-points, bands at 18 k-points) to 2.2 min (72 atoms, 6 k-points, bands at 14 k-points) on 16 vCPUs (AMD EPYC), summing to 4.6 min.", "r²SCAN+rVV10 single point with band energies (12 atoms, 36 k-points, bands at 1 k-point): 8 s on 4 vCPUs (AMD EPYC).", "HSE06 single point, 5 runs: from 17 s (12 atoms, 36 k-points) to 2.9 min (48 atoms, 4 k-points, cell with vacuum) on 16 vCPUs (AMD EPYC), summing to 5.4 min.", "Together these used 8.6 vCPU-hours.", "These runs were for 5 cuts of its faces together."]}}